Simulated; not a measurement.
{"formula": "CaLaY2S4", "space_group": "P2/m", "property": "orbital make-up of the electronic states", "method": {"name": "r²SCAN, with Löwdin's projections of the states", "program": "our DFT code", "known_error": "In our tests on 61 crystals, our DFT code and VASP agreed within 0.05 eV on a centre and 1 point on a share nine times in ten, but another choice of orbitals often changes a share by 10 to 60% of itself, and typically moves a centre by 0.1 eV, or by 0.3 for an early metal's d and 0.7 for a metal's p."}, "notes": ["Our DFT code projects the states on free atoms' orbitals, made orthogonal by Löwdin's method, and our own script averages over energy, so counts and shares are approximate.", "A shell's centre is the mean energy of the middle 80% of its filled states, over all its element's atoms, and its marks are the means around their 10% and 90% points. Its count includes its share of the bonds, so a formally empty shell has one too.", "Energies are from the Fermi level, and states are counted down to −12 eV, or −17 for La 5d, Y 4d and S 3p. A shell may have gaps between its marks, so its centre is a mean and needn't be a level. Weight in a distant band can pull a mark far out, and the centre too.", "Densities of states are of both spins, and are converged to about 5%, except beside narrow peaks and in dips. Those at the Fermi level are averaged over about 0.1 eV, so beside a steep edge they take in its tail.", "The rest of the states lies in shells that aren't named, such as most elements' outer s, or in no orbital, as between the atoms. Most metals' empty p shells aren't projected on, so their neighbours' counts and shares take in part of that weight.", "The empty d shell of Ca is projected on for the shares, and not for the counts.", "The d shells of Ca, La and Y are wide enough to take in part of the neighbours' states, so their weight in the filled states and at the Fermi level can be too high.", "The f shell of La is empty in the free atom, so its count is mixed in from other states, and its weight in the filled states and at the Fermi level depends much on the projection."], "values": {"filled_shells": {"La 5d": {"electrons_per_atom": 2.3, "centre_eV": null, "lower_mark_eV": null, "upper_mark_eV": -0.3}, "La 4f": {"electrons_per_atom": 0.2, "centre_eV": -2.67, "lower_mark_eV": -5.4, "upper_mark_eV": -0.1}, "Y 4d": {"electrons_per_atom": 2.1, "centre_eV": null, "lower_mark_eV": null, "upper_mark_eV": -0.3}, "S 3p": {"electrons_per_atom": 4.8, "centre_eV": -5.12, "lower_mark_eV": -6.2, "upper_mark_eV": -4.3}}, "states_at_the_fermi_level_per_eV_per_atom": 0.41, "mean_states_per_eV_per_atom_in_ranges_from_the_fermi_level": {"−1.5 to 0 eV": 0.24, "−0.3 to 0 eV": 0.34, "0 to 0.3 eV": 0.45, "0 to 1.5 eV": 0.64}, "shares_at_the_fermi_level_percent": {"Y 4d": 48, "La 5d": 23, "Ca 3d": 8, "S 3p": 8, "La 4f": 6, "the rest": 7}, "states_at_the_fermi_level_per_eV_per_atom_of_its_element": {"Ca 3d": 0.25, "La 5d": 0.76, "La 4f": 0.21, "Y 4d": 0.78, "S 3p": 0.062}}, "structure": {"cell": {"a": 6.941, "b": 3.975, "c": 6.945, "beta": 109.2}, "sites": [["Ca", "1a", 0, 0, 0], ["La", "1e", 0.5, 0.5, 0], ["Y", "1f", 0, 0.5, 0.5], ["Y", "1g", 0.5, 0, 0.5], ["S", "2m", 0.2376, 0, 0.7356], ["S", "2n", 0.2468, 0.5, 0.2599]], "relaxed_in": "r²SCAN", "starting_structure": "a calculated one from the Alexandria database"}, "ground_state": {"method": "r²SCAN", "program": "our DFT code", "energy_above_hull_meV_per_atom": 24, "magnetic_order": "none"}, "notes_on_the_results": {"notes": ["Part of La 5d lies far down, among the s bands, which pull its lower mark down to −11.1 eV, and can pull its centre too, which comes out at −3.85 eV, so neither is given as a value.", "Part of Y 4d lies far down, among the s bands, which pull its lower mark down to −11.3 eV, and can pull its centre too, which comes out at −4.12 eV, so neither is given as a value.", "Within 1.5 eV of the Fermi level the density of states, per eV and atom and averaged over about 0.1 eV, is highest (1.21) at the upper end of that range. Within 1.5 eV of the Fermi level it is lowest (0.094) at the lower end of that range."]}, "run_times": {"this_property": ["Our DFT code, r²SCAN single point with density of states, 2 runs (8 atoms, 324 k-points, 1,700-point k-mesh for the density of states): 24 to 26 s each on 16 vCPUs (AMD EPYC).", "Of these, the runs added for the analysis of the shells (methods run: r²SCAN) used 6.4 vCPU-minutes.", "Of these, the runs added for the analysis of the Fermi level (methods run: r²SCAN) used 6.9 vCPU-minutes.", "A calculation may also rest on runs that weren't added for it."]}}